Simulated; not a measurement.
{"formula": "CeRh3B", "space_group": "Pm-3m", "property": "surface energy and work function", "of": {"face": "(1 1 1)", "terminations": ["B, with CeRh3 at 1.22 Å beneath it as cut", "CeRh3, with B at 1.21 Å beneath it as cut"]}, "method": {"name": "r²SCAN on a slab", "program": "dft", "known_error": "In our r²SCAN tests on four faces of Fe and Ni, work functions were 0.25 to 1.0 eV too low, and Fe's mean surface energy matched measurement; other magnets' are untested."}, "notes": ["The slab was started in the crystal's magnetic order, and no other was tried at the face.", "Its f electrons can settle in other orbitals than the crystal's, which isn't checked directly. In our tests that moved a metal's surface energy by about 0.1 J/m², and made an oxide's far too high.", "The surface stress is rough: in our test on one face of a metal, it went from 0.8 to 1.9 N/m with the mesh and the thickness.", "The cut breaks 19.6 Ce–Rh (2.98 Å), 19.6 Rh–Rh (2.98 Å) and 9.8 Rh–B (2.10 Å) bonds per nm², for the two new faces together.", "The slab's two sides differ, so its energy and stress are their means, and any pair of numbers is in the order of the terminations.", "The slab is bare and stoichiometric. A learned potential (PET-OMat) chose its cut and starting positions, from which r²SCAN relaxed it, with its middle held. A reconstruction may have been missed, and no other thickness was tried.", "The remaining notes are on the crystal's structure and ground state.", "r²SCAN leaves the 4f electron of trivalent Ce at the Fermi level, which can make an insulator a metal. A partly filled 4f shell has several states in r²SCAN, and a calculation can end in one that is up to 0.1 eV per atom above the lowest."], "caution": "Some of these results are doubtful; see the notes after them.", "structure": {"cell": {"a": 4.208}, "sites": [["Ce", "1a", 0, 0, 0], ["Rh", "3c", 0, 0.5, 0.5], ["B", "1b", 0.5, 0.5, 0.5]], "relaxed_in": "r²SCAN", "starting_structure": "a measured one from the Crystallography Open Database", "slab": {"atoms": 25, "thickness_A": 12.1, "surface_cell": {"a": 5.95, "b": 5.95, "gamma": 60.0}}}, "values": {"mean_surface_energy_J_per_m2": 1.9, "work_function_eV": [4.15, 4.01], "mean_tensile_surface_stress_averaged_over_directions_N_per_m": 2.3, "outer_atoms_move_out_from_slab_middle_A": [{"B": -0.15}, {"Rh": -0.2, "Ce": 0.06}]}, "ground_state": {"method": "r²SCAN", "program": "dft", "energy_above_hull_meV_per_atom": 0, "magnetic_order": "ferromagnetic", "kind_of_order_is_decided_in_this_method": false}, "notes_on_the_results": {"notes": ["Those differ slightly, which adds to the error of any difference between the runs, and can by itself fail a check.", "The final run, on a finer mesh than the relaxation's, leaves forces of up to 0.11 eV/Å, so the moves are rough.", "Another cut of this face gives 1.88 J/m².", "The remaining notes are on the crystal's structure and ground state.", "The magnetic order is undecided, since the lowest states are too close to rank with confidence. DFT often gives a metal weak moments that the real one lacks, so this one's may not be real."]}, "run_times": {"this_property": ["The learned potential PET-OMat, first guess at the structure, which DFT may not use (5 atoms): 8 s on 4 vCPUs (AMD EPYC).", "The learned potential PET-OMat, screening and relaxations of candidate slabs, 3 runs (at most 96 atoms): from 35 s (1 face) to 1.7 min (7 faces) on 16 vCPUs, summing to 3.0 min.", "r²SCAN relaxation in a fixed cell, 2 runs (spin-polarised, cell with vacuum, 5 steps): 33 s (15 atoms, 81 k-points) and 1.7 min (40 atoms, 35 k-points) on 16 vCPUs (AMD EPYC).", "r²SCAN single point, 5 runs (spin-polarised): from 31 s (15 atoms, 169 k-points, cell with vacuum) to 5.1 min (50 atoms, 60 k-points, cell with vacuum) on 16 vCPUs (AMD EPYC), summing to 12 min.", "r²SCAN single point, 3 runs (5 atoms, spin-polarised): from 27 s (2,704 k-points) to 91 s (2,700 k-points) on 4 vCPUs (AMD EPYC), summing to 3.4 min.", "r²SCAN relaxation in a fixed cell, 2 runs (spin-polarised, cell with vacuum, 7 steps): 8.9 min (25 atoms, 49 k-points) and 11 min (20 atoms, 63 k-points) on 16 vCPUs (AMD EPYC).", "r²SCAN relaxation in a fixed cell (50 atoms, 28 k-points, spin-polarised, cell with vacuum, 6 steps): 2.9 h on 32 vCPUs (Intel Xeon).", "r²SCAN single point (20 atoms, 130 k-points, spin-polarised, cell with vacuum): 4.0 min on 32 vCPUs (AMD EPYC).", "r²SCAN single point (25 atoms, 100 k-points, spin-polarised, cell with vacuum): 22 min on 16 vCPUs (AMD EPYC).", "r²SCAN relaxation in a fixed cell, with its SCF unconverged (50 atoms, 28 k-points, spin-polarised, cell with vacuum): 37 min on 16 vCPUs (AMD EPYC).", "Together these used 120 vCPU-hours.", "These runs were for 5 cuts of its faces together."]}}